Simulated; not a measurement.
{"formula": "BaLaZnNbO6", "space_group": "P1", "property": "large polarons", "method": {"name": "r²SCAN, by Fröhlich's model and Feynman's solution of it, from the band masses, the Born charges and the vibrations at Γ", "program": "dft", "known_error": "In our tests on six simple semiconductors and halides, the electrons' coupling lay within 20% of the value that follows from measurements in five (listed by Devreese, arXiv:cond-mat/0004497) and was half of it in CuCl (whose measured phonon we took from memory), and holes, edges of d or f bands and compounds of Pb, Bi or Po weren't tested."}, "notes": ["Masses are in electron masses, at the polar phonons' energy from each band edge, and α is the Fröhlich coupling. The model leaves out short-range forces, which can trap a carrier whatever its α.", "Here k is in the reciprocal vectors of the cell that is given.", "The remaining notes are on the crystal's structure and ground state.", "In a wide-gap oxide of Ti, V, Nb, Ta, Mo or W, the gap in r²SCAN is typically 0 to 15% below the measured edge of absorption, by our tests."], "values": {"electron_frohlich_coupling": null, "electron_polaron_binding_meV": null, "electron_polaron_mass_m_e": null, "hole_frohlich_coupling": null, "hole_polaron_binding_meV": null, "hole_polaron_mass_m_e": null, "mean_longitudinal_polar_phonon_meV": 65}, "structure": {"cell": {"a": 5.718, "b": 5.698, "c": 5.699, "alpha": 90.37, "beta": 119.58, "gamma": 119.59}, "sites": [["Ba", "1a", 0, 0, 0], ["La", "1a", 0.0017, 0.5115, 0.4882], ["Zn", "1a", 0.501, 0.252, 0.7488], ["Nb", "1a", 0.5011, 0.7489, 0.2511], ["O", "1a", 0.0156, 0.5226, 0.0445], ["O", "1a", 0.464, 0.537, 0.5268], ["O", "1a", 0.4663, 0.9262, 0.951], ["O", "1a", 0.5001, 0.4632, 0.0548], ["O", "1a", 0.5777, 0.079, 0.4828], ["O", "1a", 0.9879, 0.955, 0.4862]], "relaxed_in": "r²SCAN", "starting_structure": "a calculated one from the Alexandria database"}, "ground_state": {"method": "r²SCAN", "program": "dft", "energy_above_hull_meV_per_atom": 42, "magnetic_order": "none"}, "notes_on_the_results": {"notes": ["ε∞ is 4.82 and ε₀ is 39.1, and 1/ε∞ − 1/ε₀, as a mean over directions, is 0.181. The longitudinal polar modes that screen most lie between 32 and 83 meV.", "Electrons, at a point near k = (−0.49, 0.35, 0.5): the conductivity mass is 2.4, and α uses ⟨√m⟩² = 3.3. Summed over the polar modes, α is 4.87, and with a mean phonon of 65 meV the length √(ħ/2mω) is 4.2 Å. The polaron is bound by 340 meV, and its mass is 24. With the band's anisotropy, the coupling is taken to add to the polaron's mass as α = 6.56 would in a round band. By direction and band, the masses run from about 1.2 to 21 or more, so one mass stands for them only roughly. The polaron's mass is unsure, since at so strong a coupling it rises steeply with any error in α, and the carrier may trap itself. None of these numbers for the electrons counts as a value, since in r²SCAN another valley at the zone-boundary point k = (0, 0.5, 0), or a flat stretch of the band, lies within 0.05 eV of their edge, and the model leaves that out.", "Holes, at the zone-boundary point k = (0.5, 0, −0.5): the conductivity mass is 0.89, and α uses ⟨√m⟩² = 1.3. Summed over the polar modes, α is 3.06, and with a mean phonon of 65 meV the length √(ħ/2mω) is 6.8 Å. The polaron is bound by 206 meV, and its mass is 2.0. With the band's anisotropy, the coupling is taken to add to the polaron's mass as α = 3.56 would in a round band. By direction and band, the masses run from about 0.59 to 16 or more, so one mass stands for them only roughly. None of these numbers for the holes counts as a value, since in r²SCAN another valley at the zone-boundary point k = (0, 0.5, 0), or a flat stretch of the band, lies within 0.05 eV of their edge, and the model leaves that out."]}, "run_times": {"this_property": ["r²SCAN DFPT Γ-point phonons, permittivity and Born charges with their ground state (10 atoms, 4×4×4 k-mesh, further k-points of its own for the field's response): 39 s on 16 vCPUs (Intel Xeon).", "r²SCAN single point with band energies, 2 runs (10 atoms, 4×4×4 k-mesh): 16 s (bands at 189 k-points) and 20 s (bands at 393 k-points) on 16 vCPUs (Intel Xeon).", "r²SCAN single point with band energies, 7 runs (10 atoms, 4×4×4 k-mesh): from 13 s (bands at 1 k-point) to 33 s (bands at 51 k-points) on 4 vCPUs (Intel Xeon), summing to 3.1 min.", "Together these used 32 vCPU-minutes."]}}